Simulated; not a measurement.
{"formula": "La3SnO", "space_group": "C2/m", "property": "Mössbauer parameters", "of": {"nucleus": "119Sn"}, "method": {"name": "r²SCAN+rVV10", "program": "dft", "known_error": "In our tests its isomer shifts missed 27 measured ones by 0.12 mm/s on average, and its splittings were typically a quarter off, and too large for tin(II)."}, "notes": ["The parameters are for atoms at rest. Velocities are for the γ ray of 23.87 keV. The splitting has the sign of eQVzz, for the excited level's tabulated quadrupole moment Q of −132 mb (Stone, IAEA, INDC(NDS)-0833, 2021).", "The isomer shift is against CaSnO₃ or SnO₂, from the density at the nucleus by a straight line that is fitted to the measured shifts of 27 sites. How well it ranks similar crystals hasn't been tested.", "Spin–orbit coupling is left out, which can move the gradients at and beside Sn. In our tests it moved some heavy elements' by next to nothing, and Bi's in Bi₂Se₃ by over half."], "structure": {"cell": {"a": 12.782, "b": 5.12, "c": 9.049, "beta": 110.89}, "sites": [["La", "2a", 0, 0, 0], ["La", "2c", 0, 0, 0.5], ["La", "4i", 0.2833, 0, 0.3856], ["La", "4i", 0.2798, 0, 0.893], ["Sn", "4i", 0.4923, 0, 0.7453], ["O", "4i", 0.2, 0, 0.0962]], "relaxed_in": "r²SCAN+rVV10", "starting_structure": "a calculated one from the Alexandria database"}, "values": {"sites": {"Sn": {"isomer_shift_mm_per_s": 1.87, "quadrupole_splitting_mm_per_s": 0.67, "Vzz_1e21_V_per_m2": -8.03, "asymmetry": 0.18, "Vzz_axis": "along c"}}}, "ground_state": {"method": "r²SCAN+rVV10", "program": "dft", "energy_above_hull_meV_per_atom": 67, "magnetic_order": "none"}, "notes_on_the_results": {"notes": ["By Löwdin's projections, Sn's valence shell holds 1.40 s and 3.12 p electrons, of which the p orbital along the axis of Vzz holds 1.06 electrons, and the two across it 1.03 each on average. These counts move charge from anions to cations, so they compare only between sites with like neighbours, and to about 0.03 electron. In our tests an imbalance of under 0.2 electron followed the gradient poorly. In a few test crystals an s electron was worth about +3.6 mm/s of shift, and a p electron −0.4.", "The remaining notes are on the crystal's structure and ground state.", "The crystal lies 67 meV per atom above another structure of this formula, one from Alexandria in space group Pm-3m."]}, "run_times": {"this_property": ["r²SCAN+rVV10 single point with electric field gradients, 2 runs (10 atoms): 21 s (756 k-points) and 41 s (1,470 k-points) on 16 vCPUs (AMD EPYC).", "r²SCAN+rVV10 single point (10 atoms, 392 k-points): 23 s on 16 vCPUs (AMD EPYC).", "Together these used 23 vCPU-minutes."]}}